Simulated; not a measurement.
{"property": "adsorption energy", "adsorbate": "ZnEt2", "adsorbate_name": "diethylzinc", "adsorbate_formula": "C4H10Zn", "surface": "bare Cu(100)", "series": ["Adsorption of ZnEt2 on bare Cu, changing the face"], "definition": "The energy of the slab with one adsorbate, less those of the relaxed clean slab and the free adsorbate, so that a negative one means binding. It has no zero-point, thermal or spin–orbit term.", "method": "Plane-wave PAW DFT, with a dipole correction and Gaussian smearing of 0.2 eV, extrapolated to none. r²SCAN+rVV10 relaxed the slabs at a cutoff of 570 eV with a shifted 2×2 mesh, and their energies are single points with a shifted 4×4 mesh. rev-vdW-DF2 and vdW-DF2 each relaxed the lowest structure and its references again, with no search of its own (so a looser form may be lower in it) and with the slab scaled to its own lattice, at 510 eV (570 for vdW-DF2). The free adsorbate is in a box, at Γ with 0.01 eV of smearing, relaxed from a conformer that the learned potential OrbMol chose. The DFT code's cutoffs are the middle of a smooth edge, and its single points have its search for lower electronic states. The slab's runs have no spin.", "slab": "The slab was cut from the bulk crystal, with 4 atomic layers. The lowest 2 are held at the bulk's places. Its cell has 64 Cu, and one adsorbate on one side, which is 0.99 per nm².", "search": "The learned potential PET-MAD with D3 and another learned potential proposed poses from 240 starts and 48 further moves. DFT took a few steps in 10 trials, and went on to relax 4. The search was for the whole molecule, and didn't look for its reactions, whose products may lie much lower. Starts were put in contact, so a barrier may lie between the gas and a structure here.", "known_errors": "Against 16 measured energies of NH₃ and small organic molecules on Cu, Ag, Au and Pt, r²SCAN+rVV10 failed our check. It missed them by 0.22 eV on average (31% of their mean), always binding too strongly, and changes between like cases by 0.22 eV (42%). The other methods' errors in the energies were 11% in rev-vdW-DF2, 34% in vdW-DF2 and 55% in RPBE (4 cases). None of those adsorbates had Zn. Against the RPA on its own structures, on Cu, Ru, Mo and TiN, r²SCAN+rVV10 bound molecules more strongly by 0.42 eV on average (44%, in 38 cases), and atoms and radicals by 0.45 eV (12%, in 17). rev-vdW-DF2 did so by 21% and 13%. In 70 random cases, two searches that were at least as thorough as this one differed by over 0.05 eV in five (by up to 1.2 eV, or about 50%), and in a sixth only one of them found a minimum with the molecule whole. So a lower structure is missed in a few per cent or more. In 25 cases, 1.3 to 2 times the area moved the energy by 0.02 eV on average (1%), and 0.19 at most. On ten metallic faces two more held layers moved CO's and O's energies by 0.06 eV on average (2%), and by 0.13 at most.", "adsorption_energy_eV": {"r²SCAN+rVV10": -1.57, "rev-vdW-DF2": -1.09, "vdW-DF2": -0.46}, "agreement": "The 3 functionals agree on the sign. They span 1.11 eV, or 71% of r²SCAN+rVV10's value.", "log10_of_the_desorption_rate_per_s": {"about": "Only an estimate, which takes the binding energy for the barrier. Its prefactor of 1e16 per second is assumed, and could be off by two or three powers of ten. Each 0.1 eV of error in the energy is about another, and r²SCAN+rVV10 mostly binds too strongly, so the true rate is probably higher, and may lie outside the range. A reaction may come first.", "150 °C": {"r²SCAN+rVV10": -3, "range_over_the_functionals": [-3, 11]}, "300 °C": {"r²SCAN+rVV10": 2, "range_over_the_functionals": [2, 12]}}, "in_r²SCAN+rVV10": {"geometry": {"about": "A bond here is a distance within 0.4 Å of the sum of two covalent radii, or 0.3 Å with H.", "binding": "Its Zn is bonded to 4 Cu of the surface; 2 of its C are each bonded to 1 Cu of the surface.", "bonds_to_the_surface": {"adsorbate Zn (which had bonds to 2 C) to surface Cu": {"ang": [2.44, 2.44, 2.57, 2.57], "bond_index_ICOBI": [0.1, 0.1, 0.08, 0.08]}, "adsorbate C (which had bonds to 1 C, 2 H and 1 Zn) to surface Cu": {"ang": [2.46, 2.47], "bond_index_ICOBI": [0.1, 0.1]}}, "height_of_its_lowest_Zn_over_the_outermost_Cu_ang": 1.78, "its_most_changed_bonds_free_and_adsorbed_ang": {"Zn–C": [[1.93, 2.017], [1.93, 2.015]]}, "angles_free_and_adsorbed_deg": {"at its bonded Zn": [[179.8], [133.0]]}, "largest_move_in_the_slab_but_for_H_ang": {"Cu": 0.12}, "shortest_distance_to_its_periodic_images_ang": 3.79}, "parts_of_the_energy_eV": {"straining_the_slab": 0.09, "straining_the_adsorbate": 0.59, "between_its_periodic_images_without_the_slab": -0.01, "joining_the_two_in_those_shapes": -2.24}, "rVV10's_term_within_the_whole_eV": -0.56, "bader_charges_e": {"net_on_the_adsorbate's_atoms": -0.1, "at_its_closest_bonds_before_and_after": {"adsorbate Zn (which had bonds to 2 C)": [0.78, 0.62], "adsorbate C (which had bonds to 1 C, 2 H and 1 Zn)": [-0.31, -0.33], "surface Cu": [-0.02, 0.1]}}, "dipole_of_the_free_adsorbate_debye": 0.04, "work_function_clean_and_covered_eV": [4.66, 4.11], "d_band_centre_of_the_clean_site_from_the_fermi_level_eV": {"Cu": -2.5}, "other_relaxed_structures": [{"binding": "Its Zn is bonded to 4 Cu of the surface; 1 of its C is bonded to 1 Cu of the surface.", "closest_bonds": ["adsorbate Zn (which had bonds to 2 C) to surface Cu, 2.41 Å", "adsorbate Zn (which had bonds to 2 C) to surface Cu, 2.52 Å"], "energy_from_the_same_zero_eV": -1.57}], "structure": {"about": "In Å, from the slab's nearest atom, with z along the outward normal.", "cell_ang": [[10.07, 0.0, 0.0], [0.0, 10.07, 0.0], [0.0, 0.0, 29.0]], "adsorbate": ["Zn 1.27 1.27 1.66", "C 1.84 3.70 3.17", "C 2.58 2.57 2.46", "H 2.50 4.27 3.83", "H 1.42 4.41 2.45", "H 1.00 3.34 3.78", "H 3.05 1.88 3.17", "H 3.43 2.98 1.90", "C 0.70 -1.17 3.17", "C -0.04 -0.04 2.45", "H 1.53 -0.80 3.78", "H 0.04 -1.74 3.83", "H 1.13 -1.88 2.45", "H -0.89 -0.46 1.89", "H -0.52 0.65 3.16"], "nearest_atoms_of_the_slab": ["Cu 0.00 0.00 0.00", "Cu 2.54 2.53 0.00", "Cu -0.02 2.56 -0.15", "Cu 2.57 -0.03 -0.15", "Cu -2.54 0.01 -0.14", "Cu 5.09 2.52 -0.14", "Cu 2.53 5.08 -0.14", "Cu 0.02 -2.55 -0.14", "Cu 0.01 5.04 -0.14", "Cu 2.54 -2.51 -0.14", "Cu -2.50 -2.52 -0.13", "Cu 5.05 5.04 -0.13", "Cu 1.27 1.26 -1.84", "Cu -1.23 -1.24 -1.84", "Cu 3.78 3.77 -1.84"]}}, "as_the_other_functionals_relaxed_it": {"rev-vdW-DF2": {"lattice_longer_by_percent": 1.3, "binding": "Its Zn is bonded to 4 Cu of the surface.", "bond_from_its_Zn_to_Cu_ang": 2.5}, "vdW-DF2": {"lattice_longer_by_percent": 5.4, "binding": "Its Zn is bonded to 4 Cu of the surface.", "bond_from_its_Zn_to_Cu_ang": 2.75}}, "orbital_levels_from_the_vacuum_eV": {"about": "An empty level within 1.2 eV of the vacuum is left out.", "r²SCAN+rVV10": {"free_adsorbate": {"highest_filled": -5.64}}}, "runs_below": "They are those on the slab with its adsorbate, and any that ran out of memory. The references' had like inputs, and are left out with their warnings. The first steps were stopped after six on purpose, which the DFT code can call a failure.", "run_times": ["run in the DFT code that needed more memory: 34 s on 8 vCPUs (AMD EPYC).", "relaxations with a learned potential, and not DFT (79 atoms): 34 s on one shared H100.", "search for poses with the learned potential PET-MAD-S 1.6.0 and D3 (79 atoms): 801 s on 16 vCPUs (Intel Xeon).", "r²SCAN+rVV10 first steps from several poses in the DFT code, 3 runs (79 atoms): 614 to 2,256 s each on 8 vCPUs (AMD EPYC, Intel Xeon).", "r²SCAN+rVV10 relaxation, 4 runs (79 atoms): 77 to 900 s each on 8 vCPUs (AMD EPYC, Intel Xeon).", "r²SCAN+rVV10 single point, 3 runs (79 atoms): 313 to 485 s each on 16 vCPUs (AMD EPYC).", "rev-vdW-DF2 relaxation (79 atoms): 255 s on 8 vCPUs (AMD EPYC).", "rev-vdW-DF2 single point (79 atoms): 71 s on 16 vCPUs (AMD EPYC).", "vdW-DF2 relaxation (79 atoms): 377 s on 8 vCPUs (AMD EPYC).", "vdW-DF2 single point (79 atoms): 248 s on 16 vCPUs (Intel Xeon)."]}